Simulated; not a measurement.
{"property": "binding of a point defect to a dislocation", "host": "GaSb", "host_structure": "zinc-blende", "dislocation": "90° Shockley partial", "burgers_vector": "1/6⟨112⟩, 2.50 Å long", "line": "⟨110⟩", "glide_plane": "{111}", "core": "Ga core", "form": "glide set, with the double-period reconstruction", "defect": "Te in place of Sb", "series": ["Substitutes for Sb, and its vacancy, at the 90° Shockley partial (Ga core; double period) in GaSb, by defect", "Te in place of Sb at the dislocations of GaSb, by dislocation"], "definition": "The defect's energy in the perfect crystal less that at its best place found at the core, each over the same cell without it, so that a positive value means attraction. The defect is defined by the atoms added and removed, and may take any shape. The main value has the Fermi level at the middle of each method's own gap, and on each side the charge that HSE06 makes stable there, among those found. The cores' own bands keep their filling.", "cell": "A periodic cell of 576 atoms, 17.3 Å long along the line, has two straight dislocations of opposite sign, joined by a ribbon of intrinsic stacking fault. Each lies 21 Å from the nearest other, and the cell was strained to cancel its mean stress, except along the line. The two cores are chemically unlike, and can carry opposite charges, which shifts each one's electrostatic potential. One dislocation takes the defect.", "method": "Plane-wave PAW DFT in our DFT code, at 0 K, with no vibrations or spin–orbit coupling. Every run has a cutoff of 330 eV (the middle of its fade, and below the program's default for many elements), with our DFT code's larger frozen core for Sb, and Gaussian smearing of 0.01 eV. r²SCAN relaxed the structures, at its own lattice. The values in HSE06 and a dielectric-dependent r²SCAN hybrid (6.4% exact exchange, which is 1/ε∞ in r²SCAN) are single points on those. Each supercell's energy follows our DFT code's search for lower electronic states, magnetic ones included. The reference is a perfect supercell of 576 atoms with the same length along the line. Forces are under 0.02 eV/Å, at the k-point (¼, ¼, ¼). Charged cells have Kumagai and Oba's correction, with r²SCAN's static permittivity (a mean of 16.8), and the two cells are aligned by the potential at the atoms farthest from the cores. A charge counts only where our own test finds its carriers bound to the defect, and not spread through the cell or along a core. A carrier that only a hybrid's own relaxation would trap is missed.", "search": "At the core the learned potential PET-MAD made 64 relaxations, from unlike sites and from random leaps. At each charge of the main search another learned potential relaxed 44 starts. DFT relaxed 14 structures: the lowest of those and some sites picked for their strain or bonding, and at other charges its own lowest and some with a bond opened. The perfect crystal was searched likewise, with 3 in DFT.", "known_errors": "This kind of calculation missed its small check against measurements. In Si, r²SCAN binds neutral O 44% and neutral B 90% more strongly than measured, and neutral Au 53% more weakly, though measurements average over sites. A weaker check of sites, mostly against images of nitride alloys, passed with 9 of 10: in eight cases in GaN, AlN and diamond (four from one experiment) r²SCAN puts the solute on the observed side of the core, as its size alone would, and in GaN it picks the dislocation that gathers more Al, but not the one that gathers more Mg. Binding energies in other hosts, and the charge levels, are unchecked. In 15 repeats, a cell with 1.8 times the atoms changed r²SCAN's binding by 0.025 eV (3%) on average, and by up to 0.08 eV (20%) for a charged dopant in GaAs. In 5, a longer line changed it by 0.016 eV (1%) on average. In 29 random cases, two searches from different seeds, one twice as wide and neither with exchanges of atoms, gave main values within 0.05 eV in 25. For a vacancy and an interstitial in SiC they differed by 0.6 and 0.7 eV (19 and 66%). In 6 cases the energy at some charge differed by over 0.1 eV, so the other charges and the levels are less sure. On 67 bindings in 14 semiconductors, r²SCAN in VASP differed by 0.024 eV (2%) on average, and at most by 0.18 eV (43%), for Cu in InP. That leaves out five in which VASP ended in another spin state, and those in which it gave no value. In 58 tests of r²SCAN, PBEsol and RPBE on small cells, these settings gave forces within 0.5% of those at 600 eV with the default cores.", "doubts": ["A charged defect's binding here includes the electrostatic potential of a charged line, which depends on the distance to the other core, and in a real crystal on its screening.", "Some of these results are doubtful; see the notes after them."], "charge": {"at_the_core": 1, "in_the_perfect_crystal": 1}, "binding_energy_eV": {"r²SCAN": 0.46, "HSE06": 0.47, "dielectric-dependent r²SCAN hybrid": 0.47}, "agreement": "All find attraction. They span 0.01 eV, or 2% of their mean size.", "by_charge": {"+1": {"r²SCAN at the core": "4 Ga at 2.73–2.89 Å, 0.0 μB", "r²SCAN in the perfect crystal": "4 Ga at 2.76 Å, 0.0 μB", "binding_eV": {"r²SCAN": 0.46, "HSE06": 0.47}}, "0": {"r²SCAN at the core": "probably leaves carriers on the other dislocation", "r²SCAN in the perfect crystal": "leaves electrons in a band"}, "−1": {"r²SCAN at the core": "probably leaves carriers on the other dislocation", "r²SCAN in the perfect crystal": "leaves electrons in a band"}}, "charge_levels": {"about": "Transitions between the charges that count, in eV above the perfect crystal's valence edge, so with no shallow, hydrogen-like ones. HSE06 has only the charges that r²SCAN makes stable, or nearly so, in or near its gap, at the core or in the crystal. The core's are given only within the window in which the clean core stays neutral, as judged by the clean array's bands and by opening a bond to trap two carriers.", "r²SCAN": {"crystal's_gap": 0.42, "in_the_perfect_crystal": "none found", "window": [0.07, 0.37], "at_the_core": "none found", "binding_eV_with_the_Fermi_level_at_the_window's_ends": [0.46, 0.46]}, "HSE06": {"crystal's_gap": 0.78, "in_the_perfect_crystal": "none found", "window": [0.1, 0.68], "at_the_core": "none found", "binding_eV_with_the_Fermi_level_at_the_window's_ends": [0.47, 0.47]}}, "by_place": {"about": "r²SCAN's binding at each unlike place that it relaxed, with the charge +1 there and in the perfect crystal.", "columns": ["x from the core's middle (Å)", "y", "the clean site's volume (% over the crystal's)", "nearest atoms", "binding (eV)"], "rows": [[-0.8, -0.8, 2.7, "4 Ga at 2.73–2.89 Å", 0.46], [0.8, -0.7, 2.6, "4 Ga at 2.71–2.92 Å", 0.45], [0.0, 2.8, -0.4, "4 Ga at 2.68–2.83 Å", 0.45], [3.6, 2.9, -3.3, "4 Ga at 2.70–2.75 Å", 0.39], [-2.5, -4.1, 6.9, "4 Ga at 2.78–3.06 Å", 0.11], [12.4, 9.9, 0.2, "4 Ga at 2.76–2.77 Å", 0.0, "between the dislocations"]]}, "structures_in_r²SCAN": {"about": "Of the main states. Atoms are given in Å from the guest, with z along the line, and at the core y normal to {111}. The crystal's nearest neighbours are 2.66 Å apart. A Löwdin charge depends on its basis, and suits only a comparison of the two places.", "clean_core": {"period_ang": 8.67, "in_8.67_ang_of_line": {"rings_of_3_4_5_or_7_atoms": {"5": 4, "7": 8}, "atoms_without_their_four_usual_neighbours": {"Ga bonded to 1 Ga and 3 Sb": 4}}, "shortest_and_longest_bonds_ang": {"Ga–Sb": [2.61, 2.79], "Ga–Ga": [2.49, 2.5]}, "least_and_greatest_bond_angle_deg": [91, 135]}, "at_the_core": {"ang_from_the_core's_middle": 1.1, "side": "away from the extra half-plane (stretched)", "clean_site's_Voronoi_volume_percent_over_the_crystal's": 2.7, "clean_site's_neighbours": {"Ga": 4}, "electron's_potential_energy_at_the_clean_site_over_the_far_atoms'_eV": 0.39, "nearest_atoms": "4 Ga at 2.73–2.89 Å", "ang_off_its_site": 0.03, "host_atoms_that_moved_over_0.3_bonds": 0, "Lowdin_charge_e": 0.22, "moment_added_to_the_cell_muB": 0.0, "charge_correction_eV": 0.04, "atoms": ["Te 0.00 0.00 0.00", "Ga 1.66 1.09 1.87", "Ga -2.54 0.91 0.56", "Ga 0.68 -2.70 0.38", "Ga -0.02 1.17 -2.64", "Sb -1.85 -3.53 0.50", "Sb -3.71 -0.02 -1.59", "Sb 0.78 3.59 -1.82", "Ga 3.92 1.09 0.79", "Ga -2.33 1.10 -3.53", "Sb 2.18 -3.43 -1.73", "Ga -3.13 -2.64 -1.70", "Sb 0.81 3.57 2.51", "Sb -3.36 0.07 2.91", "Ga -0.36 4.53 0.37", "Sb -2.79 3.58 0.46", "Sb 1.64 0.04 -4.33", "Sb 1.61 0.03 4.38"]}, "in_the_perfect_crystal": {"nearest_atoms": "4 Ga at 2.76 Å", "ang_off_its_site": 0.0, "host_atoms_that_moved_over_0.3_bonds": 0, "Lowdin_charge_e": 0.28, "moment_added_to_the_cell_muB": 0.0, "charge_correction_eV": 0.04, "atoms": ["Te 0.00 0.00 0.00", "Ga 2.60 0.92 0.00", "Ga -1.30 0.92 2.26", "Ga -1.30 0.92 -2.26", "Ga 0.00 -2.76 0.00", "Sb -3.78 -0.01 2.16", "Sb -1.25 3.56 2.16", "Sb -3.78 -0.01 -2.16", "Sb -1.25 3.56 -2.16", "Sb 0.02 -0.01 -4.35", "Sb 0.02 -0.01 4.35", "Sb 1.27 -3.54 2.19", "Sb -2.53 -3.54 0.00", "Sb 2.50 3.56 0.00", "Sb 3.76 -0.01 2.19", "Sb 3.76 -0.01 -2.19", "Sb 1.27 -3.54 -2.19"]}}, "notes_on_the_results": {"doubts": ["Our DFT code warned of gap_may_close in HSE06 and the dielectric-dependent r²SCAN hybrid."]}, "run_times": ["r²SCAN relaxation of the host alone in the dipole's cell, with a search for lower electronic states, in our DFT code (576 atoms): 64 s on one H100.", "a search of a defect's sites and shapes, with the learned potential PET-MAD, 2 runs (576 atoms): 174 to 439 s each on 16 vCPUs (AMD EPYC).", "r²SCAN relaxation of the defect in the dipole's cell, with a search for lower electronic states, in our DFT code, 14 runs (576 atoms): 63 to 1,094 s each on one H100.", "relaxations with a learned potential, and not DFT, 6 runs (576 atoms): 2 to 5 s each on one shared H100.", "HSE06 single point of the defect in the dipole's cell, with a search for lower electronic states, in our DFT code (576 atoms): 162 s on one H100.", "HSE06 single point of the host alone in the dipole's cell, with a search for lower electronic states, in our DFT code (576 atoms): 132 s on one H100.", "r²SCAN relaxation of carriers that the clean core traps, in the dipole's cell, with a search for lower electronic states, in our DFT code, 2 runs (576 atoms): 65 to 146 s each on one H100.", "HSE06 single point of carriers that the clean core traps, in the dipole's cell, with a search for lower electronic states, in our DFT code (576 atoms): 147 s on one H100.", "dielectric-dependent r²SCAN hybrid single point of the defect in the dipole's cell, with a search for lower electronic states, in our DFT code (576 atoms): 185 s on one H100.", "dielectric-dependent r²SCAN hybrid single point of the host alone in the dipole's cell, with a search for lower electronic states, in our DFT code (576 atoms): 180 s on one H100.", "r²SCAN relaxation of the host alone in the perfect supercell, with a search for lower electronic states, in our DFT code (576 atoms): 57 s on one H100.", "r²SCAN relaxation of the defect in the perfect supercell, with a search for lower electronic states, in our DFT code, 3 runs (576 atoms): 64 to 129 s each on one H100.", "HSE06 single point of the defect in the perfect supercell, with a search for lower electronic states, in our DFT code (576 atoms): 163 s on one H100.", "HSE06 single point of the host alone in the perfect supercell, with a search for lower electronic states, in our DFT code (576 atoms): 136 s on one H100.", "dielectric-dependent r²SCAN hybrid single point of the defect in the perfect supercell, with a search for lower electronic states, in our DFT code (576 atoms): 189 s on one H100.", "dielectric-dependent r²SCAN hybrid single point of the host alone in the perfect supercell, with a search for lower electronic states, in our DFT code (576 atoms): 161 s on one H100."]}